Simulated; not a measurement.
{"formula": "Bi2O2(SeO4)", "space_group": "Ccce", "property": "point defect", "of": {"defect": "interstitial Li"}, "method": {"name": "HSE06 supercell at one k-point, with the atoms held where r²SCAN left them after a search in PBEsol, and corrected for its size", "program": "VASP 6.6.1, with our DFT code for the band gap and the permittivities, and pydefect 0.10.1 for the correction"}, "notes": ["Charges from +1 to −1 were calculated, in a supercell of 72 atoms whose images lie 10.0 Å apart. There, at one mean-value k-point, away from Γ, VASP relaxed six defect structures with PBEsol, and then, with r²SCAN, the best at each charge that the defect held. A relaxation stops, often at its first step in the second functional, once it is predicted to gain under 4 meV more in the first or 8 meV in the second, and that gain is counted. One that runs out of steps may have up to 50 meV left. The size correction (after Kumagai and Oba) uses a static permittivity of 23 to 63 by axis.", "Only its likeliest places were calculated, so a lower one may have been missed. Only the nearest neighbours are listed, so longer bonds may be left out.", "In such a compound of Bi, HSE06's gap may be too wide as well as too narrow, and the levels' depths err with it.", "The remaining notes are on the crystal's structure and ground state.", "With spin–orbit coupling a gap in r²SCAN is usually too narrow, so it needn't be nearer the real one than the gap without."], "caution": "Some of these results are doubtful; see the notes after them.", "structure": {"origin_choice": 2, "cell": {"a": 5.727, "b": 15.221, "c": 5.746}, "sites": [["Bi", "8f", 0, 0.5788, 0.25], ["Se", "4a", 0, 0.25, 0.25], ["O", "8h", 0.25, 0, 0.0116], ["O", "16i", 0.1569, 0.1803, 0.4063]], "relaxed_in": "r²SCAN", "starting_structure": "a guess, made by putting other elements into another crystal's structure, and relaxing or resizing it with learned potentials"}, "values": {"host_band_gap_eV": 3.53, "stable_charges": [1, 0], "further_charges_may_be_stable": true, "transition_levels": [{"charges": "+1/0", "above_valence_band_eV": null, "below_conduction_band_eV": null}]}, "ground_state": {"method": "r²SCAN", "program": "our DFT code", "energy_above_hull_meV_per_atom": 9, "magnetic_order": "none"}, "notes_on_the_results": {"notes": ["VASP then ran HSE06 on two of the defect's structures and on the perfect cell, with the atoms held. Those are the states that were stable in r²SCAN or might become so, and the hybrid hasn't tested any other charge. The valence-band top is the perfect cell's highest level, moved by r²SCAN's step from its k-point to the true top, and the gap of 3.5 eV is HSE06's by our DFT code. These values leave out spin–orbit coupling, which narrows the ground state's gap by 0.48 eV.", "As the Fermi level rises through the gap, the defect's charge goes from +1 to 0. (+1/0) isn't settled: at a charge of 0, the search for a trapped electron found only one that has at most a quarter of its orbital on any one atom, and whose depth this method can't give. Such a carrier can still be a small polaron that one atom shares with its neighbours. By r²SCAN or r²SCAN+rVV10, with the self-interaction taken out, most that we examined had over two thirds of their orbital on seven atoms. It isn't known whether the defect can turn negative.", "Counting from the valence-band top, the study from r²SCAN's energies, in the same gap, has (+1/0) not settled.", "At a charge of +1, it has 8 O at 2.30 to 2.38 Å.", "In HSE06 some of the charge is in a band at a charge of 0, so that state is left out.", "These further numbers aren't settled. A state at a charge of 0 isn't counted, since some of the charge is in a band. If it is counted, then by HSE06's own states, at +1 and 0, (+1/0) lies 0.22 eV inside the conduction band. The energy of an electron in a wide orbital depends on the cell. At its one k-point, the perfect crystal's lowest empty level lies 0.38 eV above the conduction-band bottom, and the electron gains up to 0.13 eV by exchange with itself.", "The remaining notes are on the crystal's structure and ground state.", "Without spin–orbit coupling, a wide gap in r²SCAN of an oxide of Bi is typically within about 10% of the measured edge of absorption."], "on_the_method": {"known_error": "This sort of defect wasn't checked systematically, but donors' levels deeper than 0.1 eV were 0.3 eV from measured ones on average, and anion vacancies' 0.5 eV."}}, "run_times": {"this_property": ["Our DFT code, r²SCAN single point, 2 runs (18 atoms): 10 s (36 k-points) and 22 s (160 k-points) on 4 vCPUs (AMD EPYC).", "Our DFT code, HSE06 single point with band energies (18 atoms, 36 k-points, bands at 3 k-points): 70 s on 16 vCPUs (AMD EPYC).", "Our DFT code, r²SCAN single point with band energies (18 atoms, 72 k-points, bands at 4 k-points): 17 s on 4 vCPUs (AMD EPYC).", "Our DFT code, r²SCAN DFPT Γ-point phonons, permittivity and Born charges with their ground state (18 atoms, 75 k-points, further k-points of its own for the field's response): 56 s on 16 vCPUs (AMD EPYC).", "pydefect, finite-size charge corrections, 11 runs: 2 to 4 s each on 4 vCPUs (AMD EPYC), summing to 24 s.", "Its runs, timed or not, include those on the perfect crystal, and the semilocal search for the defect's structures."]}}